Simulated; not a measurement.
{"formula": "SrIrGe", "space_group": "P4/nmm", "property": "one free layer's structure and bands, and the energy to peel it off the crystal", "method": {"name": "r²SCAN+rVV10", "program": "dft", "known_error": "Layers with moments or a Hubbard U are all but untested against measurement, and in our tests of r²SCAN+rVV10 on others its exfoliation energies lay within the wide scatter of measurements for three crystals and 35% under the one measurement for a fourth, and of gapless layers only graphene has been compared, whose work function it put 0.3 eV too low."}, "notes": ["The layer's values leave out spin–orbit coupling.", "r²SCAN can give a metal moments that the real one lacks, so the layer's may be false, and so may the bands that it has with them.", "The layer was relaxed with about 14 Å of vacuum between its images, keeping its symmetry, and wasn't tested for distortions or unstable vibrations. Its cell is converged to about 0.3% by its stress, with any steps made between relaxations in fixed cells.", "The space group and the ground state are the bulk crystal's, as are the sizes of the errors in the later notes, though their warnings about the method hold for the layer too."], "caution": "Some of these results are doubtful; see the notes after them.", "values": {"exfoliation_energy_meV_per_Å2": 53.3, "exfoliation_energy_meV_per_atom": 154, "layer_band_gap_eV": 0.0, "layer_states_at_fermi_level_per_eV_per_atom": 0.8, "layer_work_function_eV": 2.75, "layer_magnetic_order": "ferromagnetic", "layer_net_moment_μB_per_formula_unit": 0.48, "layer_thickness_between_outermost_nuclei_Å": 5.1, "layer_strain_when_freed_percent": -0.3, "layer_spacing_in_the_crystal_Å": 8.27, "shortest_contact_between_layers_Å": 4.3}, "structure": {"free_layer": {"layer_group_in_its_standard_setting": "p4/nmm", "cell": {"a": 4.156, "b": 4.156, "gamma": 90.0}, "columns": ["element", "x", "y", "height_Å"], "atoms": [["Sr", 0.5, 0.5, -2.55], ["Sr", 0.0, 0.0, 2.55], ["Ir", 0.0, 0.5, 0.0], ["Ir", 0.5, 0.0, 0.0], ["Ge", 0.0, 0.0, -1.352], ["Ge", 0.5, 0.5, 1.352]], "relaxed_in": "r²SCAN+rVV10"}, "bulk_crystal": {"origin_choice": 2, "cell": {"a": 4.167, "c": 8.274}, "sites": [["Sr", "2c", 0.25, 0.25, 0.3107], ["Ir", "2a", 0.75, 0.25, 0], ["Ge", "2c", 0.25, 0.25, 0.8377]], "relaxed_in": "r²SCAN+rVV10", "starting_structure": "a calculated one from the Alexandria database"}}, "ground_state": {"method": "r²SCAN+rVV10", "program": "dft", "energy_above_hull_meV_per_atom": 17, "magnetic_order": "none"}, "notes_on_the_results": {"notes": ["Those differ slightly, which adds to the error of any difference between the runs, and can by itself fail a check.", "Unlike the crystal, the free layer has moments, from a start with parallel spins, which alone was tried.", "The shortest contact between the crystal's layers is Sr–Sr, which may be partly a chemical bond, unlike those in the van der Waals crystals of our tests."]}, "run_times": {"this_property": ["r²SCAN+rVV10 single point (6 atoms, 1,352 k-points): 23 s on 4 vCPUs (AMD EPYC).", "r²SCAN+rVV10 single point (6 atoms, 1,352 k-points): 19 s on 16 vCPUs (AMD EPYC).", "r²SCAN+rVV10 single point, 5 runs (6 atoms, 169 k-points, cell with vacuum): from 25 s to 1.9 min (spin-polarised) on 4 vCPUs (AMD EPYC), summing to 6.5 min.", "r²SCAN+rVV10 relaxation in a fixed cell, 4 runs (6 atoms, 169 k-points, spin-polarised, cell with vacuum, 4 steps): 58 to 71 s each on 16 vCPUs (AMD EPYC), summing to 4.3 min.", "r²SCAN+rVV10 single point with band energies (6 atoms, 169 k-points, bands at 100 k-points, spin-polarised, cell with vacuum): 50 s on 16 vCPUs (AMD EPYC).", "Together these used 1.9 vCPU-hours."]}}